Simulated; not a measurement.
{"formula": "Cs2SiP2", "space_group": "Ibam", "property": "vacancy", "of": {"defect": "Si vacancy", "ends_as": "P on Si's site beside a vacancy of P", "charge": 0}, "method": {"name": "r²SCAN+rVV10 supercell, relaxed in a fixed cell", "program": "dft", "known_error": "In 25 pure metals the vacancy's energy was 0.3 eV from the measured one on average and up to 1.1 eV off, and five vacancies other than O's in compounds with a gap were 0.2 to 1.1 eV too low; no alloy or metallic compound was checked, and of magnetic compounds only two oxides, whose O vacancies were 0.3 and 0.9 eV too high."}, "notes": ["It is in a supercell of 60 atoms that repeats every 12.3 Å.", "In the compound the chemical potential of Si is at most its element's, and wherever it is lower, the vacancy costs less by as much.", "Only the neutral defect was calculated, though in a crystal with a gap a charged one may cost less.", "The remaining notes are on the crystal's structure and ground state.", "The gap in r²SCAN+rVV10 is typically 20 to 30% too narrow, by our tests."], "caution": "Some of these results are doubtful; see the notes after them.", "values": {"formation_energy_with_its_atom_put_in_its_element_eV": 2.67, "element_as": "Si (space group Fd-3m)", "change_of_net_moment_muB": 0.0}, "structure": {"cell": {"a": 7.413, "b": 14.144, "c": 6.171}, "sites": [["Cs", "8j", 0.1624, 0.351, 0], ["Si", "4a", 0, 0, 0.25], ["P", "8j", 0.153, 0.0874, 0]], "relaxed_in": "r²SCAN+rVV10", "starting_structure": "a measured one from the Crystallography Open Database"}, "ground_state": {"method": "r²SCAN+rVV10", "program": "dft", "energy_above_hull_meV_per_atom": 0, "magnetic_order": "none"}, "notes_on_the_results": {"notes": ["With no atom moved, it would take 5.26 eV in a run without spin, and perhaps far less with spin.", "Relaxing moves the nearest atoms: 4 P by between 2.08 Å inwards and 0.07 Å outwards. One P atom moves into the empty site and leaves its own, so the defect is an antisite beside a vacancy of P. The distances that shorten by 0.4 Å or more, to under 3.6 Å, are 1 P–P from 3.36 to 2.21 Å, 1 P–P from 3.95 to 2.24 Å, 1 P–P from 3.83 to 2.26 Å and 1 P–Si from 4.92 to 3.08 Å.", "The crystal's gap in r²SCAN+rVV10 is 1.57 eV, and the vacancy leaves no level deep in it, and no free electrons or holes. Its filled levels lie up to about 0.3 eV above the valence band.", "A learned potential (PET-OMat) gave DFT its first guess. It also pushed the atoms around this vacancy to look for other minima, and the lowest that it reached in that way led DFT to the form that counts. Such a search can miss a still lower one. Six further starting structures for DFT had a new bond or two between the vacancy's anions, or one anion moved into the empty site. Those gave no clearly lower form. Also relaxed: the same site from its first guess, 0.76 eV higher (its largest move is P's 0.52 Å, its shortest new contact is P–P at 2.34 Å and its highest filled level lies about 0.5 eV above the valence band); the same site from a starting structure with bonded anions, 1.59 eV higher (its largest move is P's 1.05 Å and its shortest new contact is P–P at 2.05 Å); the same site from a starting structure with bonded anions, 2.36 eV higher (its largest move is P's 0.84 Å and its shortest new contact is P–P at 2.31 Å)."]}, "run_times": {"this_property": ["The learned potential PET-OMat, relaxations of a supercell with a vacancy (59 atoms, 1 defect position): 36 s on 16 vCPUs (AMD EPYC).", "r²SCAN+rVV10 relaxation in a fixed cell, 11 runs (4 k-points): from 21 s (59 atoms, 5 steps) to 91 s (59 atoms, 11 steps) on 16 vCPUs, summing to 7.6 min.", "r²SCAN+rVV10 single point, 22 runs (59 atoms): from 12 s (4 k-points) to 62 s (4 k-points, spin-polarised) on 16 vCPUs, summing to 13 min.", "r²SCAN+rVV10 single point, 2 runs (10 atoms): 10 s (24 k-points) and 12 s (48 k-points) on 4 vCPUs (Intel Xeon).", "Together these used 5.6 vCPU-hours.", "Its runs, timed or not, include those on the perfect crystal, but not any shared ones behind its element's energy."]}}